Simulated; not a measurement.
{"formula": "Ca5Ni6Ge6", "space_group": "Im-3m", "property": "electric field gradients and quadrupole couplings", "method": {"name": "r²SCAN", "program": "our DFT code", "known_error": "In our tests on 74 crystals, 83 quadrupole couplings of various elements lay typically 10% from the measured ones, and within 25% four times in five, though small ones can be far off."}, "notes": ["The gradients are for atoms at rest. Vzz is the tensor's principal value of largest size. A coupling is the size of eQVzz/h, for the isotope's tabulated quadrupole moment Q (Stone, IAEA, INDC(NDS)-0833, 2021). A site's number counts its element's sites in the structure's order.", "The gradient at Ni is less sure than the known error says. In our repeats of gradients over 0.3 × 10²¹ V/m² that passed our other checks, our DFT code's and VASP's sizes differed by over a quarter at 17 of 48 sites of Ni and 12 of 44 of Ir, against 4% of all others."], "caution": "Some of these results are doubtful; see the notes after them.", "structure": {"cell": {"a": 8.452}, "sites": [["Ca", "2a", 0, 0, 0], ["Ca", "8c", 0.25, 0.25, 0.25], ["Ni", "12d", 0.25, 0, 0.5], ["Ge", "12e", 0.3524, 0, 0]], "relaxed_in": "r²SCAN", "starting_structure": "a guess, made by putting other elements into another crystal's structure, and relaxing or resizing it with learned potentials"}, "values": {"sites": {"Ca1": {"Vzz_1e21_V_per_m2": 0.0}, "Ca2": {"Vzz_1e21_V_per_m2": 3.36, "asymmetry": 0.0, "Vzz_axis": "along ⟨111⟩", "isotope": "43Ca", "quadrupole_coupling_size_MHz": 3.31, "highest_NQR_line_MHz": 0.71}, "Ni": {"Vzz_1e21_V_per_m2": -0.09, "asymmetry": 0.0, "isotope": "61Ni", "quadrupole_coupling_size_MHz": 0.336, "highest_NQR_line_MHz": 0.168}, "Ge": {"Vzz_1e21_V_per_m2": 0.51, "asymmetry": 0.0, "isotope": "73Ge", "quadrupole_coupling_size_MHz": 2.4, "highest_NQR_line_MHz": 0.4}}}, "ground_state": {"method": "r²SCAN", "program": "our DFT code", "energy_above_hull_meV_per_atom": 31, "magnetic_order": "none"}, "notes_on_the_results": {"notes": ["At Ni and Ge, a coarser mesh of k-points may change the gradient by up to a quarter, or by 0.04 × 10²¹ V/m² where it is small."]}, "run_times": {"this_property": ["Our DFT code, r²SCAN single point with electric field gradients (17 atoms, 9×9×9 k-mesh): 11 s on 16 vCPUs (AMD EPYC).", "Our DFT code, r²SCAN single point with electric field gradients (17 atoms, 7×7×7 k-mesh): 21 s on 4 vCPUs (AMD EPYC).", "Together these used 4.3 vCPU-minutes."]}}